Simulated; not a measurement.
{"formula": "CsYZnSe3", "space_group": "Cmcm", "property": "an insulator's gap by GW with its levels iterated, and r²SCAN's screening held", "method": {"name": "evGW₀, starting from the crystal as relaxed in r²SCAN+rVV10", "program": "VASP 6.6.1; our DFT code", "as_run": ["evGW₀, by VASP on top of our DFT code's G₀W₀, on the structure that r²SCAN+rVV10 relaxed in our DFT code, without spin–orbit coupling or phonons. The levels in G are iterated, while the orbitals and the screening stay r²SCAN's."], "by_quantity": ["band gap, least direct gap: evGW₀"], "in_general": "The quasiparticle levels are put back into the Green's function until they reproduce themselves, while the orbitals and the screening stay r²SCAN's. That suits s and p semiconductors, and fails where r²SCAN's bands are poor. Spin–orbit coupling and phonons are left out. On nine simple solids it missed measured gaps, with phonons' effect removed, by 0.1 eV on average and 0.4 at worst. Our DFT code calculates the first step and VASP the further cycles. Our own scripts extrapolate the first step in plane waves and k-points, add the cycles' change, and interpolate onto denser bands."}, "notes": ["evGW₀, by VASP on top of our DFT code's G₀W₀, on the structure that r²SCAN+rVV10 relaxed in our DFT code, without spin–orbit coupling or phonons. The levels in G are iterated, while the orbitals and the screening stay r²SCAN's."], "structure": {"cell": {"a": 4.129, "b": 15.784, "c": 10.908}, "sites": [["Cs", "4c", 0, 0.2589, 0.25], ["Y", "4a", 0, 0, 0], ["Zn", "4c", 0, 0.5409, 0.25], ["Se", "4c", 0, 0.946, 0.25], ["Se", "8f", 0, 0.3807, 0.5587]], "relaxed_in": "r²SCAN+rVV10", "starting_structure": "a measured one from the Crystallography Open Database"}, "values": {"band_gap_by_evGW₀_in_eV": 4.0, "least_direct_gap_by_evGW₀_in_eV": 4.01}, "notes_on_the_results": {"notes": ["Band gap by evGW₀: 4.00 eV, indirect, from Γ to the zone-boundary point k = (0, 1, 0). The least direct gap is 4.01 eV, at Γ. Other k-points, in another valley or along a flat band, lie so near an edge in energy that whether the gap is direct is too close to tell. Taken at face value, the conduction band is 0.01 eV higher at Γ than at the zone-boundary point k = (0, 1, 0). Here k is in the reciprocal axes of the conventional cell.", "Between the two edge states r²SCAN gives a gap of 2.59 eV, one step of GW from it gives 3.81 and evGW₀ gives 4.00.", "One step keeps only the share Z of the correction, 0.78 at the top and 0.80 at the bottom, and iterating the levels restores part of the rest.", "Convergence: the first step is our DFT code's, extrapolated in its k-mesh and basis, with a remainder that is fitted to higher cutoffs in small cells. What the cycles add to it is VASP's, on 6 k-points with the screening cut off at 100 eV. The numerical error is about ±0.09 eV, its largest part from the first step's extrapolations."], "on_the_method": {"caveats": ["The numerical error is about ±0.09 eV, its largest part from the first step's extrapolations."], "uncertainty_of_the_calculation": {"band gap": "0.09 eV"}}}, "run_times": {"this_calculation": ["Our DFT code, G₀W₀@r²SCAN quasiparticle energies with their ground state, 3 runs (12 atoms): from 17 s (4 k-points, 887 bands, 100 eV screening cutoff) to 77 s (4 k-points, 956 bands, 105 eV screening cutoff) on 4 vCPUs, summing to 2.3 min.", "Our DFT code, G₀W₀@r²SCAN quasiparticle energies with their ground state, 2 runs (12 atoms): 32 s (24 k-points, 887 bands, 100 eV screening cutoff) and 40 s (4 k-points, 1,799 bands, 165 eV screening cutoff) on 16 vCPUs (AMD EPYC).", "Our DFT code, G₀W₀@r²SCAN quasiparticle energies with their ground state (12 atoms, 4 k-points, 3,471 bands, 260 eV screening cutoff): 4.1 min on 60 vCPUs (AMD EPYC).", "Our DFT code, r²SCAN+rVV10 single point with band energies (12 atoms, 48 k-points, bands at 10 k-points): 10 s on 4 vCPUs (Intel Xeon)."]}}